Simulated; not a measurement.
{"formula": "NbAsSe5", "space_group": "P2_1/m", "property": "electric field gradients and quadrupole couplings", "method": {"name": "r²SCAN+rVV10", "program": "dft", "known_error": "In our tests on 74 crystals, 83 quadrupole couplings of various elements lay typically 10% from the measured ones, and within 25% four times in five, though small ones can be far off."}, "notes": ["The gradients are for atoms at rest. Vzz is the tensor's principal value of largest size. A coupling is the size of eQVzz/h, for the isotope's tabulated quadrupole moment Q (Stone, IAEA, INDC(NDS)-0833, 2021). A site's number counts its element's sites in the structure's order."], "caution": "Some of these results are doubtful; see the notes after them.", "values": {"sites": {"Nb": {"Vzz_1e21_V_per_m2": 2.56, "asymmetry": 0.68, "isotope": "93Nb", "quadrupole_coupling_size_MHz": 19.8, "highest_NQR_line_MHz": 3.17}, "As": {"Vzz_1e21_V_per_m2": -2.73, "asymmetry": 0.89, "Vzz_axis": "along b", "isotope": "75As", "quadrupole_coupling_size_MHz": 20.5, "highest_NQR_line_MHz": 11.6}, "Se1": {"Vzz_1e21_V_per_m2": 4.45, "asymmetry": 0.19}, "Se2": {"Vzz_1e21_V_per_m2": 16.1, "asymmetry": 0.64}, "Se3": {"Vzz_1e21_V_per_m2": 35.3, "asymmetry": 0.11}, "Se4": {"Vzz_1e21_V_per_m2": 39.5, "asymmetry": 0.08}, "Se5": {"Vzz_1e21_V_per_m2": 11.3, "asymmetry": 0.73}}}, "structure": {"cell": {"a": 9.292, "b": 3.589, "c": 10.565, "beta": 114.52}, "sites": [["Nb", "2e", 0.0893, 0.25, 0.3616], ["As", "2e", 0.3274, 0.25, 0.9035], ["Se", "2e", 0.1135, 0.25, 0.628], ["Se", "2e", 0.4963, 0.25, 0.1586], ["Se", "2e", 0.6784, 0.25, 0.5108], ["Se", "2e", 0.789, 0.25, 0.7548], ["Se", "2e", 0.8749, 0.25, 0.0875]], "relaxed_in": "r²SCAN+rVV10", "starting_structure": "a calculated one from the Open Quantum Materials Database"}, "ground_state": {"method": "r²SCAN+rVV10", "program": "dft", "energy_above_hull_meV_per_atom": 28, "magnetic_order": "none"}, "notes_on_the_results": {"notes": ["By Löwdin's projections, As's p orbital along the axis of Vzz holds 0.95 electrons, and the two across it 0.90 each on average. These counts move charge from anions to cations, so they compare only between sites with like neighbours, and to about 0.03 electron. In our tests an imbalance of under 0.2 electron followed the gradient poorly.", "At Nb, Se1, Se2, Se3, Se4 and Se5, a coarser mesh of k-points may change the gradient by up to a quarter, or by 0.04 × 10²¹ V/m² where it is small.", "Where the asymmetry is near 1, Vzz's sign and axis say little."]}, "run_times": {"this_property": ["r²SCAN+rVV10 single point with electric field gradients, 2 runs (14 atoms): 13 s (280 k-points) and 36 s (630 k-points) on 16 vCPUs (AMD EPYC).", "r²SCAN+rVV10 single point (14 atoms, 280 k-points): 31 s on 16 vCPUs (AMD EPYC).", "Together these used 21 vCPU-minutes."]}}